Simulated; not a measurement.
{"formula": "EuRuGe", "space_group": "P4/nmm", "property": "magnetic ground state among collinear orders", "method": {"name": "r²SCAN", "program": "dft", "known_error": "On compounds whose moments are Eu's in our tests, it told rightly whether a magnet has a net moment or is an antiferromagnet in 40 of 65, gave a net moment to 25 of the 51 antiferromagnets, and gave moments to all 6 that have no magnetic order. Its competing phases and elements may have used any of our builds. Put on one zero, their energies agreed within 0.13 meV per atom in nine of ten, but about one magnetic run in fifty ended in another state."}, "notes": ["The moments are spins alone, and a site's is that within a sphere whose radius is about 0.4 of its atom's shortest bond.", "The polarisation is averaged over about 0.1 eV.", "Eu's filled 4f levels lie too high, and can add states of one spin at the Fermi level, so the polarisation may be far too large.", "r²SCAN puts Eu's filled 4f levels too high, which narrows the gap of a compound of divalent Eu or closes it, and its volume can be 5% too small.", "r²SCAN can choose the wrong magnetic order in a metal."], "caution": "Some of these results are doubtful; see the notes after them.", "structure": {"origin_choice": 2, "cell": {"a": 4.34, "c": 6.837}, "sites": [["Eu", "2c", 0.25, 0.25, 0.3183], ["Ru", "2a", 0.75, 0.25, 0], ["Ge", "2c", 0.25, 0.25, 0.8213]], "relaxed_in": "r²SCAN", "starting_structure": "a calculated one from the Open Quantum Materials Database"}, "values": {"magnetic_order": "ferromagnetic", "kind_of_order_is_decided_in_this_method": true, "net_moment_μB_per_formula_unit": 7.06, "magnetisation_T": 1.28, "site_moments_μB": {"Eu": 6.8, "Ru": -0.11}, "spin_polarisation_at_fermi_level_percent": 67, "list_of_orders": [{"order": "parallel spins", "energy_meV_per_magnetic_atom": 0}, {"order": "spins opposed in 1/4 of the Eu–Eu pairs at 3.95 Å, 1/4 at 5.33 Å and half at 6.84 Å", "energy_meV_per_magnetic_atom": 31}, {"order": "spins opposed in all of the Eu–Eu pairs at 3.95 Å, none at 5.33 Å and all at 6.84 Å", "energy_meV_per_magnetic_atom": 35}, {"order": "spins opposed in none of the Eu–Eu pairs at 3.95 Å, all at 5.33 Å and all at 6.84 Å", "energy_meV_per_magnetic_atom": 41}]}, "ground_state": {"method": "r²SCAN", "program": "dft", "energy_above_hull_meV_per_atom": 0}, "notes_on_the_results": {"notes": ["By their coarse meshes of k-points, the list's energies can be several meV off.", "This is the lowest state found from nine collinear starts. The list's distances and energies, per Eu, are from rougher runs with fewer k-points, on the structure relaxed from parallel spins. With the two compared states relaxed and with the full k-points, the best other state (spins opposed in all of the pairs at 3.95 Å, none at 5.33 Å and all at 6.84 Å) lies 33 meV per Eu higher. The list leaves out further states, from +44 up."]}}